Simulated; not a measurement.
{"formula": "Ca2V2O7", "space_group": "P-1", "property": "a calculation that gave no result", "of": {"calculation": "a search for hops in a learned potential", "settings": {"ion": "O", "by": "interstitial"}}, "method": {"name": "a search for hops in a learned potential, for the crystal as relaxed in r²SCAN", "program": "UPET 0.3.1, and the DFT code"}, "notes": ["The remaining notes are on the crystal's structure and ground state.", "In our tests on thirteen oxides of pentavalent V, the gap in r²SCAN was from 13% narrower than the measured one to 30% wider, and more often wider."], "structure": {"cell": {"a": 6.662, "b": 6.943, "c": 7.023, "alpha": 85.81, "beta": 63.82, "gamma": 82.68}, "sites": [["Ca", "2i", 0.2361, 0.4482, 0.2375], ["Ca", "2i", 0.244, 0.841, 0.8292], ["V", "2i", 0.2246, 0.9493, 0.3447], ["V", "2i", 0.3021, 0.3334, 0.7338], ["O", "2i", 0.0384, 0.9044, 0.6299], ["O", "2i", 0.1403, 0.1807, 0.9213], ["O", "2i", 0.1555, 0.4464, 0.6037], ["O", "2i", 0.2546, 0.7862, 0.1711], ["O", "2i", 0.3643, 0.5061, 0.8604], ["O", "2i", 0.3885, 0.1295, 0.238], ["O", "2i", 0.4524, 0.8, 0.4364]], "relaxed_in": "r²SCAN", "starting_structure": "a calculated one from the Materials Project"}, "ground_state": {"method": "r²SCAN", "program": "dft", "energy_above_hull_meV_per_atom": 0, "magnetic_order": "none"}, "notes_on_the_results": {"notes": ["No barrier is given for interstitial O, since the search in the learned potential failed to reach the saddle of a hop that may decide the barrier, and a second search, in PET-OMat, gave no sound path either. So DFT had no sound path to calculate. The search ran in the learned potential PET-MAD, in a supercell of 88 atoms that repeats every 10.2 Å, with the crystal's lattice held. The interstitial and its saddles were then relaxed again in a cell of 264 atoms (13.3 Å), whose energies are given. The potential has no notion of charge. The interstitial can rest in several forms. Form A is at (0.06, 0.33, 0.01), with 1 V at 1.99 Å and 1 O at 1.46 Å. Form B, which is 0.03 eV higher, is at (0.83, 0.47, 0.06), with 1 V at 1.99 Å and 1 O at 1.47 Å. Form C, which is 0.06 eV higher, is at (0.09, 0.54, 0.73), with 1 V at 1.93 Å and 1 O at 1.46 Å. Form D, which is 0.24 eV higher, is at (0.24, 0.53, 0.55), with 1 V at 1.96 Å and 1 O at 1.48 Å. Form E, which is 0.26 eV higher, is a pair of O atoms 2.67 Å apart that share one O2 site. Form F, which is 0.27 eV higher, is at (0.06, 0.77, 0.61), with 1 V at 2.02 Å and 1 O at 1.47 Å. Form G, which is 0.29 eV higher, is at (0.26, 0.18, 0.97), with 1 V at 1.94 Å and 1 O at 1.47 Å. Form H, which is 0.37 eV higher, is at (0.55, 0.32, 0.48), with 1 V at 1.89 Å and 1 O at 1.46 Å. Energies are counted from the interstitial's lowest form. The interstitial's lowest hops are one from form A to form G, in which 2 atoms move together, by 1.16 and 0.99 Å, with its saddle at 0.38 eV; one from form C to form D, in which 2 atoms move together, by 1.03 and 0.83 Å, at 0.42 eV; one from form E to form H, in which 3 atoms move, but not in step, by 1.51, 1.12 and 0.95 Å, at 0.78 eV in the smaller cell; one from form B to form H, in which 2 atoms move together, by 3.48 and 0.95 Å, at 0.80 eV; one from form F to form H, in which 2 atoms move, but not in step, by 2.83 and 2.73 Å, at 0.82 eV. A saddle that is given only for the smaller cell couldn't be followed into the larger. Of 80 candidate hops, 12 were followed to a saddle. As the potential relaxes them, without DFT, the hops that it followed to a saddle cross the crystal along [110] at 1.54 eV, which fails a check and may be far off. That figure doesn't count as a value. Halfway along, and roughly relaxed by the potential in the smaller cell, 6 hops whose saddles weren't reached lie at 0.14 eV (though its saddle is probably over 0.28), 0.15 eV (though its saddle is probably over 0.25), 0.34 eV, 0.42 eV, 0.46 eV and 0.51 eV. The search broke down there, so that is no result. Their bands had their highest images at 2.02 eV, 15.47 eV, 17.35 eV, 8.31 eV, 8.79 eV and 14.83 eV when given up, which is no result either. The search was then repeated with PET-OMat as the potential. As the potential relaxes them, without DFT, the hops that it followed to a saddle cross the crystal along c at 1.21 eV, which is at best an upper limit. That figure doesn't count as a value. Halfway along, and roughly relaxed by the potential in the smaller cell, 4 hops whose saddles weren't reached lie at 0.35 eV, 0.41 eV, 0.43 eV and 0.75 eV. The search broke down there, so that is no result. Their bands had their highest images at 8.79 eV, 7.62 eV, 6.89 eV and 1.36 eV when given up, which is no result either. Every barrier, place, length and energy here, but the perfect crystal's, comes from structures that the learned potential relaxed and DFT didn't. Fixed settings of the search for hops, unless a run says otherwise: BFGS relaxes the defect's forms to 0.015 eV/Å or for 150 steps, whichever comes first. Each hop is first relaxed halfway along, in up to 5 of the roomiest ways past the atoms in between. Only hops that may bear on a barrier, and a few more, get a band, by one of those ways. Another way gets one only if its middle lies below that band's top, so a lower way can be missed. A band starts with 5 to 9 images between its ends, and has springs of 1 eV/Å² and the improved tangent. FIRE moves it to 0.3 eV/Å or for 25 steps, and then, with its top image climbing and looser limits for the others, to 0.04 eV/Å or for 80 steps. A band that passes a resting place is split there. A top image that hasn't settled is then moved on its own, by BFGS. A hop is given up if its ends relax to other places, if over 0.12 eV/Å is left on its top image, or if an atom jumps over 2.2 Å between images. In a larger cell BFGS relaxes each form and saddle to 0.01 eV/Å or for 110 steps, with a saddle kept from moving along its band. Any band still running 120 minutes into the search is stopped, and so is any relaxation at 180 minutes. Within one search, any second potential only recalculates the energies, with no atom moved, and its figures aren't given here."]}, "run_times": {"this_calculation": ["The learned potential PET-MAD, relaxations and nudged elastic bands for an interstitial's hops, then single points of the smaller cell in PET-OMat (89 atoms, at least 12 paths, minima and saddles relaxed again with 265 atoms): 2.0 h on 16 vCPUs (Intel Xeon).", "The learned potential PET-OMat, relaxations and nudged elastic bands for an interstitial's hops, then single points of the smaller cell in PET-MAD (89 atoms, at least 15 paths, minima and saddles relaxed again with 265 atoms): 2.1 h on 16 vCPUs (AMD EPYC).", "Together these used 66 vCPU-hours."]}}